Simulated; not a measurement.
{"formula": "C12H12Br2N4O3", "space_group": "P2_1", "property": "spin–orbit splittings at the band edges", "method": {"name": "r²SCAN with spin–orbit coupling", "program": "dft", "known_error": "In our tests on 11 semiconductors with no atom heavier than tellurium, r²SCAN's split-off energies were typically 5% under the measured ones (in Carrier and Wei, arXiv:cond-mat/0403409), while its gaps are usually too narrow, and its spin splittings have had only one test against measurement (Sakano et al., arXiv:1205.3005)."}, "notes": ["The bands, and so the gap, were made self-consistent with spin–orbit coupling, with no atom moved.", "Coordinates of k are in the reciprocal axes of the conventional cell.", "The remaining notes are on the crystal's structure and ground state.", "In a crystal of molecules, the gap in r²SCAN+rVV10 was typically 35 to 45% narrower than by G₀W₀ in our tests."], "values": {"r²SCAN_gap_without_the_coupling_eV": 3.62, "r²SCAN_gap_with_the_coupling_eV": 3.61, "valence_top_at": "near k = (0.17, 0, 0.17)", "conduction_bottom_at": "zone-boundary point k = (0, 0, 0.5)", "valence_spin_splitting_meV": 8, "valence_spin_splitting_coefficient_α_eV_Å": "under 0.05", "conduction_spin_splitting_meV": 0, "conduction_spin_splitting_coefficient_α_eV_Å": "under 0.05"}, "structure": {"cell": {"a": 6.567, "b": 8.172, "c": 12.75, "beta": 98.44}, "sites": [["C", "2a", 0.0256, 0.0111, 0.243], ["C", "2a", 0.0458, 0.6714, 0.7105], ["C", "2a", 0.1097, 0.7823, 0.8065], ["C", "2a", 0.0951, 0.5, 0.8704], ["C", "2a", 0.1709, 0.2216, 0.4679], ["C", "2a", 0.2167, 0.6634, 0.8895], ["C", "2a", 0.222, 0.2062, 0.8684], ["C", "2a", 0.2563, 0.3791, 0.214], ["C", "2a", 0.2731, 0.3348, 0.3258], ["C", "2a", 0.3599, 0.2953, 0.5002], ["C", "2a", 0.4258, 0.3658, 0.4104], ["C", "2a", 0.4455, 0.4498, 0.8788], ["H", "2a", 0.0008, 0.4054, 0.7086], ["H", "2a", 0.0545, 0.3882, 0.0781], ["H", "2a", 0.1726, 0.939, 0.0842], ["H", "2a", 0.178, 0.6518, 0.6692], ["H", "2a", 0.1337, 0.1783, 0.7907], ["H", "2a", 0.1904, 1.018, 0.24], ["H", "2a", 0.1362, 0.1631, 0.9301], ["H", "2a", 0.2132, 0.8806, 0.7891], ["H", "2a", 0.2157, 0.7073, 0.9704], ["H", "2a", 0.3698, 0.1435, 0.8744], ["H", "2a", 0.4362, 0.9361, 0.5925], ["H", "2a", 0.4575, 0.1918, 0.1063], ["O", "2a", 0.0311, 0.9749, 0.0524], ["O", "2a", 0.3914, 0.8726, 0.1202], ["O", "2a", 0.4011, 0.4397, 0.1755], ["N", "2a", 0.0728, 0.3451, 0.1543], ["N", "2a", 0.1172, 0.2481, 0.3622], ["N", "2a", 0.2597, 0.3796, 0.8797], ["N", "2a", 0.4221, 0.6158, 0.8724], ["Br", "2a", -0.0048, 0.1185, 0.5485], ["Br", "2a", 0.4869, 0.3104, 0.6409]], "relaxed_in": "r²SCAN+rVV10", "starting_structure": "a measured one from the Crystallography Open Database"}, "ground_state": {"method": "r²SCAN+rVV10", "program": "dft", "energy_above_hull_meV_per_atom": 264, "magnetic_order": "none"}, "notes_on_the_results": {"notes": ["Without the coupling, neither edge is a threefold level that lies clear of the other bands, so no split-off energy is given.", "Spins at the valence edge: the band's two branches lie 7.8 meV apart. The edge lies 0.192 Å⁻¹ from Γ, where time reversal makes them meet, and 7.2 meV higher than the band there. Near Γ they have no splitting that is linear in k, or one with a coefficient under 0.05 eV Å. The fit gives about 0.044, which is too small to be resolved here.", "Spins at the conduction edge: the band's two branches lie within 1 meV of each other. Near the zone-boundary point k = (0, 0, 0.5) they have no splitting that is linear in k, or one with a coefficient under 0.05 eV Å. The fit gives about 0.006, which is too small to be resolved here."]}, "run_times": {"this_property": ["r²SCAN single point, 2 runs (66 atoms): 9 s (16 k-points) and 53 s (75 k-points) on 16 vCPUs.", "r²SCAN single point with band energies, 2 runs (66 atoms, 16 k-points): 38 s (bands at 28 k-points) and 77 s (bands at 69 k-points) on 16 vCPUs (Intel Xeon).", "r²SCAN+SOC single point with band energies (66 atoms, 16 k-points, with a search for the band edges over many further k-points): 2.4 min on 16 vCPUs (AMD EPYC).", "Together these used 86 vCPU-minutes."]}}